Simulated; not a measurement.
{"formula": "Mo2Se3S", "space_group": "P-6m2", "property": "surface energy and band edges", "of": {"face": "(0 0 0 1)", "terminations": ["S, with Mo at 1.53 Å beneath it as cut", "Se, with Mo at 1.67 Å, Se at 3.34 Å, Se at 6.58 Å, Mo at 8.25 Å, Se at 9.92 Å and Se at 13.16 Å beneath it as cut"]}, "method": {"name": "r²SCAN+rVV10 on a slab, with HSE06 for the band edges that are marked so", "program": "dft", "known_error": "In our tests on ten faces, ionisation energies were on average 0.4 eV off in HSE06 and 0.8 in r²SCAN, and up to 1.1 and 1.7 too low (MgO), and seven faces' affinities 0.3 and 0.4 eV off on average, and up to 0.9 and 1.2; the surface energy is untested."}, "notes": ["Layers, chains or molecules can stay where they began, with forces under the limit, so the outer atoms' moves are unsure.", "The cut breaks no bond between nearest neighbours.", "The slab's two sides differ, so its energy and stress are their means, and any pair of numbers is in the order of the terminations.", "The slab is bare and stoichiometric. A learned potential (PET-OMat) chose its cut, and r²SCAN+rVV10 relaxed it from the crystal's own positions, with its middle held. A reconstruction may have been missed."], "caution": "The crystal's structure or ground state is in some doubt; see the notes after the results.", "structure": {"cell": {"a": 3.27, "c": 25.868}, "sites": [["Mo", "1a", 0, 0, 0], ["Mo", "1b", 0, 0, 0.5], ["Mo", "2h", "1/3", "2/3", 0.2456], ["Se", "2g", 0, 0, 0.1811], ["Se", "2g", 0, 0, 0.3102], ["Se", "2h", "1/3", "2/3", 0.4355], ["S", "2h", "1/3", "2/3", 0.059]], "relaxed_in": "r²SCAN+rVV10", "starting_structure": "a calculated one from the Alexandria database", "slab": {"atoms": 24, "thickness_A": 51.7, "surface_cell": {"a": 3.27, "b": 3.27, "gamma": 120.0}}}, "values": {"mean_surface_energy_J_per_m2": 0.2, "cleavage_energy_meV_per_A2": 24.5, "ionisation_energy_eV": [5.34, 5.25], "electron_affinity_eV": [4.91, 4.82], "ionisation_energy_hse06_eV": [5.51, 5.45], "electron_affinity_hse06_eV": [4.78, 4.72], "mean_tensile_surface_stress_averaged_over_directions_N_per_m": 0.0, "outer_atoms_move_out_from_slab_middle_A": [{"S": 0.01}, {"Se": 0.01}]}, "ground_state": {"method": "r²SCAN+rVV10", "program": "dft", "energy_above_hull_meV_per_atom": 9, "magnetic_order": "none"}, "notes_on_the_results": {"notes": ["Another cut of this face gives 0.2 J/m², as the mean of its two sides.", "The remaining notes are on the crystal's structure and ground state.", "The crystal's relaxation began in space group P3m1 with 12 atoms in the primitive cell, and ended within 0.03 Å of the higher symmetry of space group P-6m2.", "In r²SCAN+rVV10, a gap as narrow as this crystal's is often half the real one, or less."]}, "run_times": {"this_property": ["The learned potential PET-OMat, first guess at the structure, which DFT may not use (12 atoms): 8 s on 4 vCPUs (Intel Xeon).", "The learned potential PET-OMat, screening and relaxations of candidate slabs, 2 runs: 3.0 min (at most 197 atoms, 1 face) and 4.8 min (at most 128 atoms, 14 faces) on 16 vCPUs (AMD EPYC).", "r²SCAN+rVV10 single point, 4 runs (24 atoms, 81 k-points, cell with vacuum): 15 to 24 s each on 16 vCPUs (AMD EPYC), summing to 75 s.", "r²SCAN+rVV10 single point, 5 runs (12 atoms): from 7 s (25 k-points, cell with vacuum) to 23 s (162 k-points) on 4 vCPUs (AMD EPYC), summing to 67 s.", "r²SCAN+rVV10 relaxation in a fixed cell, 4 runs (49 k-points, cell with vacuum): from 10 s (12 atoms, 3 steps) to 15 s (24 atoms, 2 steps) on 16 vCPUs (AMD EPYC), summing to 48 s.", "r²SCAN+rVV10 single point with band energies, 2 runs (24 atoms, 81 k-points, bands at 19 k-points, cell with vacuum): 26 to 34 s each on 16 vCPUs (AMD EPYC).", "r²SCAN+rVV10 single point with band energies, 2 runs (12 atoms, bands at 1 k-point): 14 s (128 k-points) and 24 s (162 k-points) on 4 vCPUs (AMD EPYC).", "HSE06 single point with band energies (12 atoms, 128 k-points, bands at 1 k-point): 1.7 min on 16 vCPUs (AMD EPYC).", "HSE06 single point, 3 runs (12 atoms): from 30 s (25 k-points, cell with vacuum) to 73 s (128 k-points) on 16 vCPUs (AMD EPYC), summing to 2.3 min.", "Together these used 4.1 vCPU-hours.", "These runs were for 2 cuts of its faces together."]}}